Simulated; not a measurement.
{"formula": "Sr2Al3", "space_group": "Fdd2", "property": "orbital make-up of the electronic states", "method": {"name": "r²SCAN, with Löwdin's projections of the states", "program": "our DFT code", "known_error": "In our tests on 61 crystals, our DFT code and VASP agreed within 0.05 eV on a centre and 1 point on a share nine times in ten, but another choice of orbitals often changes a share by 10 to 60% of itself, and typically moves a centre by 0.1 eV, or by 0.3 for an early metal's d and 0.7 for a metal's p."}, "notes": ["Our DFT code projects the states on free atoms' orbitals, made orthogonal by Löwdin's method, and our own script averages over energy, so counts and shares are approximate.", "A shell's centre is the mean energy of the middle 80% of its filled states, over all its element's atoms, and its marks are the means around their 10% and 90% points. Its count includes its share of the bonds, so a formally empty shell has one too.", "Energies are from the Fermi level, and states are counted down to −17 eV. A shell may have gaps between its marks, so its centre is a mean and needn't be a level. Weight in a distant band can pull a mark far out, and the centre too.", "Densities of states are of both spins, and are converged to about 5%, except beside narrow peaks and in dips. Those at the Fermi level are averaged over about 0.1 eV, so beside a steep edge they take in its tail.", "The rest of the states lies in shells that aren't named, such as most elements' outer s, or in no orbital, as between the atoms. Most metals' empty p shells aren't projected on, so their neighbours' counts and shares take in part of that weight.", "The empty d shell of Sr is projected on for the shares, and not for the counts.", "The d shell of Sr is wide enough to take in part of the neighbours' states, so its weight at the Fermi level can be too high."], "structure": {"cell": {"a": 10.467, "b": 16.585, "c": 6.443}, "sites": [["Sr", "16b", 0.0816, 0.2009, 0], ["Al", "8a", 0, 0, 0.2536], ["Al", "16b", 0.0802, 0.1256, 0.5028]], "relaxed_in": "r²SCAN", "starting_structure": "a calculated one from the Alexandria database"}, "values": {"filled_shells": {"Al 3p": {"electrons_per_atom": 2.6, "centre_eV": -2.07, "lower_mark_eV": -5.5, "upper_mark_eV": -0.4}}, "states_at_the_fermi_level_per_eV_per_atom": 0.65, "mean_states_per_eV_per_atom_in_ranges_from_the_fermi_level": {"−1.5 to 0 eV": 0.61, "−0.3 to 0 eV": 0.48, "0 to 0.3 eV": 0.48, "0 to 1.5 eV": 0.58}, "shares_at_the_fermi_level_percent": {"Al 3p": 51, "Sr 4d": 39, "the rest": 11}, "states_at_the_fermi_level_per_eV_per_atom_of_its_element": {"Sr 4d": 0.63, "Al 3p": 0.55}}, "ground_state": {"method": "r²SCAN", "program": "our DFT code", "energy_above_hull_meV_per_atom": 64, "magnetic_order": "none"}, "notes_on_the_results": {"notes": ["Within 1.5 eV of the Fermi level the density of states, per eV and atom and averaged over about 0.1 eV, is highest (0.82) at +1.05 eV. Within 1.5 eV of the Fermi level it is lowest (0.35) at +0.25 eV."]}, "run_times": {"this_property": ["Our DFT code, r²SCAN single point with density of states, 2 runs (10 atoms, 7×7×7 k-mesh, 13×13×13 k-mesh for the density of states): 54 to 57 s each on 16 vCPUs (AMD EPYC).", "Of these, the runs added for the analysis of the shells (methods run: r²SCAN) used 14 vCPU-minutes.", "Of these, the runs added for the analysis of the Fermi level (methods run: r²SCAN) used 15 vCPU-minutes.", "A calculation may also rest on runs that weren't added for it."]}}